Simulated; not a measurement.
{"formula": "Y2Hf2O5Se2", "space_group": "I4/mmm", "property": "relaxed structure and formation energy", "method": {"name": "r²SCAN", "program": "dft", "known_error": "On oxides and halides in our tests, it missed measured formation enthalpies by 0.07 eV per atom and volumes by 1% on average. Its competing phases and elements may have used any of our builds. Put on one zero, their energies agreed within 0.13 meV per atom in nine of ten, but about one magnetic run in fifty ended in another state."}, "notes": ["A learned potential took the relaxation's first steps, and DFT finished it. No distortion of lower symmetry was looked for, except any that an order of spins or orbitals brings, so the crystal may be unstable against one.", "The values with spin–orbit coupling rest on a further run, with no atom moved. All the others leave it out.", "The hull is built from a list of measured and predicted phases of these elements, in the same method. Most of those were relaxed by a learned potential and then loosely by DFT, which in a few left the potential's cell as it was.", "In our tests the cohesive energies of 22 transition metals missed by 0.4 eV per atom on average, and a compound carries its elements' errors in proportion.", "A label such as O1 counts that element's sites, in the structure's order.", "Our list of phases has no other structure of this formula, so none was compared.", "The gap in r²SCAN is typically 20 to 30% too narrow, by our tests.", "With spin–orbit coupling a gap in r²SCAN is usually too narrow, so it needn't be nearer the real one than the gap without."], "structure": {"cell": {"a": 3.944, "c": 24.362}, "sites": [["Y", "4e", 0, 0, 0.3343], ["Hf", "4e", 0, 0, 0.0796], ["O", "2a", 0, 0, 0], ["O", "8g", 0, 0.5, 0.1031], ["Se", "4e", 0, 0, 0.2065]], "relaxed_in": "r²SCAN", "before_relaxation": {"source": "a calculated one, made by putting other elements into a structure from the Materials Project or the Crystallography Open Database and relaxing it with the learned potential PET-OMat", "space_group": "I4/mmm", "cell": {"a": 3.96, "c": 24.406}, "sites": [["Y", "4e", 0, 0, 0.3345], ["Hf", "4e", 0, 0, 0.0798], ["O", "2a", 0, 0, 0], ["O", "8g", 0, 0.5, 0.103], ["Se", "4e", 0, 0, 0.2065]]}}, "values": {"formation_energy_eV_per_atom": -3.316, "energy_above_hull_meV_per_atom": 35, "cohesive_energy_eV_per_atom": 6.97, "band_gap_eV": 2.6, "gap_is_direct": true, "least_direct_gap_eV": 2.6, "density_g_per_cm3": 6.77, "volume_Å3_per_atom": 17.22, "magnetic_order": "none", "formation_energy_with_spin_orbit_eV_per_atom": -3.313, "band_gap_with_spin_orbit_eV": 2.46, "least_direct_gap_with_spin_orbit_eV": 2.46, "dimensions_of_bonding": 3, "is_polar": false, "nearest_neighbours_Å": {"Hf–O": 1.94, "Y–O": 2.49, "Y–Se": 2.96}, "neighbours": {"Y": "4 O at 2.49 Å and 5 Se (4 at 2.96 and 1 at 3.12 Å)", "Hf": "5 O (1 at 1.94 and 4 at 2.05 Å) and 1 Se at 3.09 Å [HfO₅Se octahedron, uneven bonds, angles 74 to 106°]", "O1": "2 Hf at 1.94 Å (180° apart)", "O2": "2 Hf at 2.05 Å (148° apart) and 2 Y at 2.49 Å", "Se": "5 Y (4 at 2.96 and 1 at 3.12 Å) and 1 Hf at 3.09 Å"}, "shortest_distances_of_other_pairs_Å": {"Y–Hf": 3.49, "Hf–Hf": 3.88, "Y–Y": 3.94}, "lowest_mixture_of_other_formulas": [{"formula": "HfO2", "space_group": "P2_1/c", "share_of_atoms": 0.545, "formation_energy_eV_per_atom": -3.802, "structure_is_from": "the Materials Project"}, {"formula": "Y2Se3", "space_group": "Fddd", "share_of_atoms": 0.227, "formation_energy_eV_per_atom": -2.198, "structure_is_from": "the Materials Project"}, {"formula": "Y2O2Se", "space_group": "P-3m1", "share_of_atoms": 0.227, "formation_energy_eV_per_atom": -3.421, "structure_is_from": "the Materials Project"}], "energy_above_that_mixture_meV_per_atom": 35}, "notes_on_the_results": {"notes": ["Through its 4 O and 5 Se, Y shares faces with 4 Y and 4 Hf, edges with 4 Y, and corners with 4 Y and 1 Hf. Through its 5 O and 1 Se, Hf shares faces with 4 Y, and corners with 1 Y and 5 Hf (Hf–O–Hf 148 to 180°).", "The formation energy is relative to hcp Y (ferromagnetic in r²SCAN, unlike the real metal; the moments lower that metal by about 40 meV per Y atom), hcp Hf, O₂ molecules and trigonal Se.", "No moments survive from a start with parallel spins.", "The band gap is direct, at Γ."]}, "run_times": {"relaxation_and_ground_state": ["r²SCAN single point, 3 runs (11 atoms): from 7 s (49 k-points) to 12 s (200 k-points) on 4 vCPUs (AMD EPYC), summing to 30 s.", "r²SCAN relaxation (11 atoms, 49 k-points, 5 steps): 15 s on 4 vCPUs (AMD EPYC).", "r²SCAN single point with band energies, 2 runs (11 atoms, 49 k-points): 8 s (bands at 3 k-points) and 13 s (bands at 48 k-points) on 4 vCPUs (AMD EPYC).", "r²SCAN+SOC single point with band energies (11 atoms, 49 k-points, bands at 7 k-points): 19 s on 4 vCPUs (AMD EPYC).", "r²SCAN+SOC single point with band energies (11 atoms, 49 k-points, with a search for the band edges over many further k-points): 16 s on 16 vCPUs (AMD EPYC).", "Together these used 9.9 vCPU-minutes."]}}